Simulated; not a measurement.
{"what": "The least recoil energy that knocks HfF off a surface, as in sputtering and in the ion step of plasma atomic layer etching", "surface": "bare monoclinic HfO₂(-111), then modified (O replaced by 2 F: 14 in the cell, or 10.7 per nm²)", "kick": "It's given to the group HfF, led by its Hf, along the outward normal. All its atoms get the same velocity, whereas a real collision usually hits one. Of a recoil of the Hf alone, only 90% would be the motion of the group as a whole, so its threshold could be quite different.", "series": "Other records change the material, its ending, the modifier, its coverage, the kicked atoms or the angle.", "method": "Born–Oppenheimer molecular dynamics in plane-wave PAW DFT, with r²SCAN in VASP, a cutoff of 400 eV and no dipole correction. It has Γ alone, Gaussian smearing of 0.08 eV, whose free energy it follows, and the PAW files F, Hf_pv and O.", "search": "The kicked atoms are given one common velocity, and the rest start still, at 0 K. Velocity Verlet moves them on VASP's forces, with no thermostat and a time step that keeps each move under about 0.1 Å. As bonds stretch, the electrons are solved again from spin-polarised starts, and a lower state is taken. A trial near the threshold then goes back to about where that state became the lower. The energy that it still gains is added to the outward motion of the kicked atoms and their ligands. A trial ends once the leading atom has turned back, or has come clear, with whatever it carries, by 2.5 Å more than the covalent radii's sum and at least 4 Å, or by 0.8 Å less once it's over the whole slab and pulled by under 0.2 eV/Å. One that does neither in 1.6 ps or 700 steps, or that nears the slab's next image, counts as not leaving. One that is clear counts as leaving if it has energy to spare. That is its kinetic energy along the normal, less the binding that remains and the numerical drift of the total energy, of which a hot molecule, or one with atoms that weren't kicked, is charged only its rise's share. The binding comes from the slab and the fragment calculated apart, each neutral and as it stands. Kicks are tried until one that takes it off and one that doesn't lie within 6%. That assumes that a stronger kick never does less, which can fail where the atom runs into others or can take them with it. Where that seemed likely, a weaker kick was tried too.", "limits": "This is one site and one direction, and counts only the first flight. What leaves is taken to be neutral, and the electrons stay in their lowest state that was found. Their total spin is free to change, which a real flight may be too quick for, and would then cost more. There are no vibrations, which would spread the threshold, and no spin–orbit coupling, which would lower it for a heavy open-shell atom. It isn't the ion energy at which sputtering begins, since an ion passes on only part of its energy, and that has to be turned outwards.", "check_against_measurements": "Three thresholds in r²SCAN were checked against electron-beam damage. A threshold's largest part is the energy to free an atom, which was checked by 24 elements' cohesive energies, without zero-point or spin–orbit terms. In r²SCAN those are a mean of 0.36 eV (6%) off, and the differences between elements 0.51 eV (25%), of which 94% have the right sign. The three thresholds meet the marks that were set beforehand, and those differences miss theirs, of 20%. Neither check has a surface of this sort, so it's unchecked.", "slab": "Hf₃₆F₂₈O₅₈, over 131 Å². The slab was cut from the bulk crystal, with 3 trilayers, of which the lowest is held. Its back is bare and relaxed. The modified layer is the lowest, in r²SCAN+rVV10 in our DFT code, of those that learned potentials proposed after 13,482 trial structures. A plasma leaves a layer that is less ordered, and often thicker. Its lattice is r²SCAN+rVV10's, from our DFT code. Its free atoms were relaxed in r²SCAN in VASP, to a largest force of 0.03 eV/Å.", "threshold_in_r²SCAN": {"eV": 8.43, "between_eV": [8.206, 8.542], "found": "where the spare energy vanishes, by interpolation", "the_Hf_leaves_just_above_it_as": "HfF₄"}, "the_kicked_atoms": {"about": "In r²SCAN, before the kick. Bonds are judged by distance, up to 1.25 times the covalent radii's sum, but none is counted between a compound's cations, and only one for an H on a non-metal. Bader's charges scatter by about 0.1 e between like atoms.", "kicked_mass_Da": 197.5, "depth_of_the_Hf_under_the_highest_atom_Å": 1.89, "bonds_to_the_rest_Å": {"Hf–F": [1.94, 2.06, 2.09, 2.11, 2.16, 2.38]}, "bonds_within_the_group_Å": {"Hf–F": [1.87]}, "Bader_charges_e": {"the_kicked_Hf": 2.79, "the_whole_group": 2.15, "mean_of_the_atoms_that_hold_it": {"F": -0.73}}, "the_slab's_gap_on_these_k_points_eV": 4.5}, "frozen_removal_energy": {"about": "The energy to take the kicked atoms far away with every atom frozen, theirs and the slab's, as single points on the r²SCAN structure. The slab and the free atoms are each neutral, and each the lowest that a few starting spins led to. The other methods start from r²SCAN's electronic states, and only rVV10 has long-range dispersion. Nothing relaxes, so it's more than a desorption energy.", "eV": {"r²SCAN": 22.86, "r²SCAN+rVV10": 23.14, "PBEsol": 22.22, "RPBE": 20.18, "HSE06": 23.16}, "the_methods": "agree that it costs energy", "spread_eV": 2.98, "spread_%_of_r²SCAN's": 13.0, "moments_in_r²SCAN_μB": {"free HfF": 1, "the slab that is left": 3.0}}, "trials_in_r²SCAN": [{"kick_eV": 7.274, "outcome": "the Hf turned back", "after_fs": 470, "steps_calculated": 158, "highest_rise_of_the_group's_centre_Å": 2.2, "drift_of_the_total_energy_%_of_the_kick": 12.7}, {"kick_eV": 7.883, "outcome": "HfF₄ comes clear, but would fall back", "after_fs": 1308, "steps_calculated": 438, "highest_rise_of_the_group's_centre_Å": 5.35, "binding_that_remains_eV": 0.05, "spare_eV": -0.31, "drift_of_the_total_energy_%_of_the_kick": 34.4}, {"kick_eV": 8.206, "outcome": "HfF₄ comes clear, but would fall back", "after_fs": 590, "steps_calculated": 199, "highest_rise_of_the_group's_centre_Å": 4.41, "binding_that_remains_eV": 0.09, "spare_eV": -0.16, "drift_of_the_total_energy_%_of_the_kick": 17.7}, {"kick_eV": 8.542, "outcome": "HfF₄ leaves", "after_fs": 541, "steps_calculated": 183, "highest_rise_of_the_group's_centre_Å": 4.68, "binding_that_remains_eV": 0.05, "spare_eV": 0.08, "drift_of_the_total_energy_%_of_the_kick": 14.7}, {"kick_eV": 10.03, "outcome": "HfF₄ leaves", "after_fs": 422, "steps_calculated": 147, "highest_rise_of_the_group's_centre_Å": 5.16, "binding_that_remains_eV": 0.0, "spare_eV": 0.76, "drift_of_the_total_energy_%_of_the_kick": 9.1}, {"kick_eV": 12.43, "outcome": "HfF₄ leaves", "after_fs": 324, "steps_calculated": 127, "highest_rise_of_the_group's_centre_Å": 5.12, "binding_that_remains_eV": 0.05, "spare_eV": 1.47, "drift_of_the_total_energy_%_of_the_kick": 6.6}, {"kick_eV": 13.84, "outcome": "HfF₄ leaves", "after_fs": 295, "steps_calculated": 125, "highest_rise_of_the_group's_centre_Å": 5.25, "binding_that_remains_eV": 0.08, "spare_eV": 2.41, "drift_of_the_total_energy_%_of_the_kick": 6.7}, {"kick_eV": 16.28, "outcome": "HfF₅ comes clear, but would fall back", "after_fs": 266, "steps_calculated": 115, "highest_rise_of_the_group's_centre_Å": 5.43, "binding_that_remains_eV": 3.4, "spare_eV": -0.23, "drift_of_the_total_energy_%_of_the_kick": 4.8}, {"kick_eV": 17.18, "outcome": "HfF₅ leaves", "after_fs": 241, "steps_calculated": 105, "highest_rise_of_the_group's_centre_Å": 5.4, "kinetic_energy_along_the_normal_eV": 4.58, "binding_that_remains_eV": 3.44, "spare_eV": 0.78, "drift_of_the_total_energy_%_of_the_kick": 3.6}, {"kick_eV": 19.38, "outcome": "HfF₅ leaves", "after_fs": 215, "steps_calculated": 101, "highest_rise_of_the_group's_centre_Å": 5.43, "kinetic_energy_along_the_normal_eV": 6.48, "binding_that_remains_eV": 3.29, "spare_eV": 2.85, "gained_by_changes_of_spin_state_eV": 0.01, "drift_of_the_total_energy_%_of_the_kick": 2.9}, {"kick_eV": 32.3, "outcome": "HfF₄ leaves", "after_fs": 113, "steps_calculated": 79, "highest_rise_of_the_group's_centre_Å": 4.2, "kinetic_energy_along_the_normal_eV": 15.95, "binding_that_remains_eV": 0.31, "spare_eV": 15.38, "drift_of_the_total_energy_%_of_the_kick": 1.4}], "the_slowest_flight_that_left": {"about": "In r²SCAN, after the kick of 8.542 eV. The rise, the kinetic energy and the pull are along the normal, for the centre of mass of the kicked atoms with any ligands that hung on them, less any that have broken away. Their moment is that within the PAW spheres, which hold only part of it.", "columns": ["fs", "rise_Å", "kinetic_energy_eV", "the_cell's_potential_energy_eV", "pull_back_eV_per_Å", "moment_μB"], "rows": [[20.04, 0.51, 6.59, 1.37, 4.1, 0.0], [44.04, 1.03, 3.96, 3.26, 5.65, 0.0], [77.04, 1.52, 1.38, 5.03, 4.12, 0.0], [132.02, 2.01, 0.8, 5.19, 0.17, 0.0], [194.59, 2.52, 0.64, 5.39, 0.73, 0.0], [266.32, 3.01, 0.37, 5.45, 0.17, 0.0], [361.12, 3.52, 0.43, 5.84, -1.53, 0.0], [436.11, 4.01, 0.38, 6.03, 0.11, 0.0], [517.11, 4.52, 0.56, 6.31, -0.11, 0.0]], "hardest_pull_eV_per_Å": 5.65, "at_a_rise_of_Å": 1.03, "as_HfF₄_comes_clear": {"angle_from_the_normal_deg": 25, "kinetic_energy_of_its_sideways_motion_eV": 0.11, "kinetic_energy_of_its_rotation_and_vibration_eV": 0.69, "kinetic_energy_of_the_slab_eV": 2.52, "largest_move_of_an_atom_of_the_slab_Å": 1.37}}, "tests_of_the_method": {"The frozen removal energy in r²SCAN on a shifted 2×2 mesh": {"eV": 22.87, "difference_eV": 0.01, "difference_%": 0.0}}, "structure": {"about": "In Å, with atoms counted from 0.", "cell": [[11.87, 0.0, 0.0], [-4.945, 11.033, 0.0], [0.0, 0.0, 25.7]], "symbols": ["O", "O", "O", "O", "O", "O", "O", "O", "O", "Hf", "Hf", "Hf", "O", "O", "O", "Hf", "Hf", "Hf", "Hf", "Hf", "Hf", "O", "O", "O", "Hf", "Hf", "Hf", "O", "O", "O", "O", "O", "O", "O", "O", "O", "O", "O", "O", "O", "O", "O", "O", "O", "O", "Hf", "Hf", "Hf", "O", "O", "O", "Hf", "Hf", "Hf", "Hf", "Hf", "Hf", "O", "O", "O", "Hf", "Hf", "Hf", "O", "O", "O", "O", "O", "O", "O", "O", "O", "O", "O", "O", "O", "Hf", "Hf", "Hf", "Hf", "Hf", "Hf", "Hf", "Hf", "Hf", "Hf", "Hf", "Hf", "O", "F", "O", "O", "O", "F", "O", "F", "F", "F", "F", "F", "F", "F", "F", "F", "F", "F", "F", "O", "F", "F", "F", "F", "F", "F", "F", "F", "F", "F", "F", "F", "F", "F"], "positions": [[-3.286, 10.529, 2.0], [2.319, 6.852, 2.0], [7.924, 3.174, 2.0], [4.985, 4.093, 2.448], [10.59, 0.416, 2.448], [-0.62, 7.771, 2.448], [4.385, 0.5, 2.553], [5.045, 7.855, 2.553], [-1.22, 4.177, 2.553], [-1.768, 9.662, 2.904], [3.837, 5.984, 2.904], [9.442, 2.306, 2.904], [2.559, 4.306, 2.949], [8.164, 0.628, 2.949], [-3.046, 7.983, 2.949], [3.79, 2.556, 3.16], [4.451, 9.911, 3.16], [-1.815, 6.234, 3.16], [0.645, 3.773, 3.445], [6.25, 0.095, 3.445], [6.91, 7.45, 3.445], [1.771, 1.988, 3.136], [2.431, 9.343, 3.136], [8.036, 5.665, 3.136], [0.579, 0.316, 3.425], [1.239, 7.671, 3.425], [6.844, 3.994, 3.425], [5.826, 2.098, 3.943], [6.486, 9.454, 3.943], [0.221, 5.776, 3.943], [0.09, 9.564, 4.154], [5.695, 5.886, 4.154], [-0.571, 2.208, 4.154], [-2.697, 10.416, 4.492], [2.908, 6.738, 4.492], [8.513, 3.06, 4.492], [3.718, 2.894, 5.136], [4.393, 10.295, 5.099], [-1.857, 6.622, 5.126], [1.043, 3.845, 5.503], [6.638, 0.165, 5.49], [7.287, 7.471, 5.466], [0.226, 0.319, 5.685], [0.902, 7.621, 5.736], [6.511, 3.982, 5.744], [5.457, 2.035, 6.05], [6.159, 9.373, 6.027], [-0.109, 5.73, 6.077], [4.237, 0.399, 6.222], [4.87, 7.772, 6.163], [-1.383, 4.127, 6.161], [0.379, 9.609, 6.221], [5.984, 5.962, 6.301], [-0.295, 2.262, 6.224], [-2.714, 10.843, 6.473], [2.945, 7.156, 6.479], [8.541, 3.57, 6.462], [-1.51, 9.065, 6.577], [4.063, 5.343, 6.597], [9.673, 1.706, 6.618], [2.786, 3.759, 6.792], [8.39, 0.109, 6.69], [-2.824, 7.529, 6.693], [1.676, 1.861, 7.127], [2.436, 9.183, 7.037], [8.041, 5.572, 7.087], [1.636, 5.57, 7.325], [7.249, 1.941, 7.231], [-3.937, 9.286, 7.01], [4.435, 2.772, 7.627], [5.085, 10.188, 7.563], [-1.104, 6.619, 7.643], [6.128, 6.613, 8.353], [3.309, 7.289, 8.586], [8.871, 3.643, 8.537], [7.979, 0.061, 8.825], [1.54, 1.705, 9.252], [2.218, 9.02, 9.145], [7.673, 5.384, 9.182], [2.091, 5.712, 9.57], [7.684, 2.116, 9.301], [-4.396, 9.448, 11.78], [4.556, 3.193, 9.709], [5.072, 10.751, 9.512], [-1.145, 7.036, 9.657], [-0.451, 9.472, 12.043], [5.046, 7.342, 9.972], [-1.543, 3.573, 10.25], [-2.367, 5.507, 10.123], [0.514, 9.971, 8.307], [0.923, 7.413, 9.445], [-2.266, 1.643, 9.956], [2.443, 3.627, 8.937], [-1.368, 3.769, 12.099], [4.013, 9.15, 10.09], [4.821, 3.604, 11.535], [-0.25, 2.964, 8.305], [-5.384, 9.043, 9.655], [-2.395, 11.075, 8.533], [3.338, 6.849, 11.002], [-0.063, 0.53, 8.752], [-5.377, 6.017, 10.742], [-6.048, 8.136, 11.773], [-0.274, 11.336, 12.212], [-1.05, -0.292, 11.41], [-1.262, 9.051, 10.067], [0.308, 2.527, 10.607], [6.416, 3.817, 9.123], [0.297, 8.957, 13.674], [1.921, 4.842, 11.248], [-3.462, 7.851, 11.206], [-3.607, 11.062, 10.774], [-3.676, 3.396, 10.898], [-2.381, 9.636, 12.543], [4.23, 5.232, 9.542], [3.254, 1.695, 10.318], [5.835, 1.524, 9.946], [-0.017, 5.108, 9.699], [-0.599, 7.347, 11.638], [1.303, 9.583, 10.934], [8.765, 7.491, 8.784], [-4.72, 9.614, 13.614]], "held_atoms": [0, 1, 2, 3, 4, 5, 6, 7, 8, 9, 10, 11, 12, 13, 14, 15, 16, 17, 18, 19, 20, 21, 22, 23, 24, 25, 26, 27, 28, 29, 30, 31, 32, 33, 34, 35], "kicked_atoms": [81, 121], "direction_of_the_kick": [0, 0, 1], "moves_of_over_0.2_Å_by_the_end_of_the_trial_at_8.542_eV": {"O 72": [-0.18, -0.11, 0.02], "Hf 76": [-0.36, 0.08, 0.03], "Hf 81": [0.66, -0.35, 4.69], "Hf 84": [0.01, -0.24, -0.21], "Hf 85": [-0.29, -0.41, -0.22], "O 90": [0.0, 0.04, -0.31], "F 95": [0.28, -0.05, -0.14], "F 98": [-0.34, -0.02, 0.3], "F 99": [0.08, 0.14, 0.14], "F 100": [-0.23, 0.31, -0.67], "F 101": [0.06, 0.35, 0.06], "F 102": [2.29, 2.92, 4.72], "F 103": [-0.99, -0.44, -0.45], "F 104": [0.81, -1.75, 3.86], "F 105": [-0.08, -0.29, -0.3], "F 106": [-0.06, 0.35, 0.12], "F 108": [-0.57, -0.21, -0.04], "F 110": [-0.89, 0.69, 6.93], "F 111": [-1.25, 0.47, -0.19], "F 112": [-0.19, -0.08, -0.04], "F 113": [-0.07, -1.2, -0.64], "F 115": [-0.4, 0.19, 0.15], "F 118": [0.36, -0.27, -0.24], "F 120": [-0.19, -0.25, -0.03], "F 121": [2.42, -1.61, 2.39]}}, "run_times": ["r²SCAN relaxation in VASP (122 atoms): 1,028 s on 32 vCPUs (AMD EPYC).", "single point in VASP (r²SCAN), 14 runs (116 to 122 atoms): 134 to 6,873 s each on 32 vCPUs (AMD EPYC, Intel Xeon).", "single points of a free atom or molecule in VASP, in several spin states (r²SCAN), 11 runs (2 to 6 atoms): 170 to 663 s each on 16 vCPUs (AMD EPYC, Intel Xeon).", "a leg of a r²SCAN trajectory in VASP, 45 runs (122 atoms): 362 to 5,194 s each on 32 vCPUs (AMD EPYC, Intel Xeon).", "single points in VASP (r²SCAN, r²SCAN+rVV10, PBEsol, RPBE), 2 runs (120 to 122 atoms): 227 to 1,955 s each on 32 vCPUs (AMD EPYC).", "single points of a free atom or molecule in VASP, in several spin states (r²SCAN, r²SCAN+rVV10, PBEsol, RPBE) (2 atoms): 364 s on 16 vCPUs (Intel Xeon).", "r²SCAN single point in VASP, with Bader's charges by critic2 (122 atoms): 186 s on 32 vCPUs (Intel Xeon).", "single points in VASP (r²SCAN, HSE06), 2 runs (120 to 122 atoms): 1,813 to 3,898 s each on 32 vCPUs (Intel Xeon).", "single points of a free atom or molecule in VASP, in several spin states (r²SCAN, HSE06) (2 atoms): 200 s on 16 vCPUs (AMD EPYC)."]}